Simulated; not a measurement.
{"formula": "Sc2Te3", "space_group": "R-3", "property": "band gap under pressure", "method": {"name": "r²SCAN+rVV10, from cells of slightly less and more volume with the shape and atoms relaxed, at 0 K", "program": "dft", "known_error": "In our tests of r²SCAN on nine mostly stiff crystals without moments, the gap's dE/d ln V was on average 1.0 eV from the measured one and its dE/dP 7 meV per GPa, though a soft crystal's error per GPa can be many times that."}, "notes": ["The remaining notes are on the crystal's structure and ground state.", "The ground state's two gaps alone don't show whether spin–orbit coupling has inverted the bands.", "Without spin–orbit coupling, a narrow gap in r²SCAN+rVV10 of a compound of Sb, Te, Hg or Tl can be too wide as well as too narrow.", "With spin–orbit coupling a gap in r²SCAN+rVV10 is usually too narrow, unless the bands are inverted, so it needn't be nearer the real one than the gap without."], "caution": "Some of these results are doubtful; see the notes after them.", "values": {"gap_slope_with_pressure_meV_per_GPa": -81.0, "gap_slope_with_log_volume_eV": 3.4, "least_direct_gap_slope_with_log_volume_eV": 3.32, "hydrostatic_bulk_modulus_GPa": 41.9}, "structure": {"cell": {"a": 7.14, "c": 20.356}, "sites": [["Sc", "3a", 0, 0, 0], ["Sc", "3b", 0, 0, 0.5], ["Sc", "6c", 0, 0, 0.1719], ["Te", "18f", -0.0012, 0.3382, 0.2501]], "relaxed_in": "r²SCAN+rVV10", "starting_structure": "a calculated one from the Open Quantum Materials Database"}, "ground_state": {"method": "r²SCAN+rVV10", "program": "dft", "energy_above_hull_meV_per_atom": 0, "band_gap_eV": 0.5, "band_gap_with_spin_orbit_eV": 0.2, "magnetic_order": "none"}, "notes_on_the_results": {"notes": ["With 2% less and more volume (steps of 0.02 in ln V), and the shape and atoms relaxed, the pressure changes by +0.87 and −0.80 GPa, which is a bulk modulus of 41.9 GPa. Each 1% of volume changes a by 0.33% and c by 0.33%.", "The r²SCAN+rVV10 gap changes by −71 meV when squeezed and by +65 meV when stretched, so dE/d ln V is 3.40 eV and dE/dP is −81.0 meV per GPa.", "The least direct gap changes by −68 meV when squeezed and by +65 meV when stretched, so its dE/d ln V is 3.32 eV and its dE/dP is −79.3 meV per GPa.", "Spin–orbit coupling more than halves the gap in r²SCAN+rVV10, so these values, which leave it out, may be far off."]}, "run_times": {"this_property": ["r²SCAN+rVV10 relaxation in a fixed cell, 5 runs (10 atoms, 162 k-points): from 9 s (1 step) to 13 s (4 steps) on 16 vCPUs (AMD EPYC), summing to 55 s.", "r²SCAN+rVV10 single point with band energies, 3 runs (10 atoms, 98 k-points, bands at 16 k-points): 10 to 11 s each on 4 vCPUs (AMD EPYC), summing to 32 s.", "Together these used 17 vCPU-minutes."]}}